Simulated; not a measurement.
{"material": "Sc₃RuC₄ on GaN(0001)", "family": "contacts to nitride semiconductors", "design": {"semiconductor": "GaN", "face": "(0001)", "contact": "Sc3RuC4"}, "name": "Sc₃RuC₄ on GaN(0001)", "semiconductor": "GaN", "semiconductor_face": "(0001)", "contact": "Sc3RuC4", "contact_structure": "relaxed from COD 4302610", "contact_space_group": "Immm", "spin": "none, so any magnetic order is left out", "terminating_element": null, "segregated_element": null, "method": "Periodic cells of alternating semiconductor and contact, each with two interfaces and its own orientation of the contact, which takes the strain. The learned potential PET-MAD chose each cell's endings and arrangement. Our DFT code then relaxed all but the semiconductor's middle in r²SCAN (PAW, 480 eV). A barrier joins r²SCAN's Fermi level to the bulk's HSE06 band edges through the electrostatic potential in that middle, with spin–orbit coupling in the valence edge. It is the named face's, and the interface energy is the mean of that face's and the opposite one's. The interface energy is against the bulk semiconductor and the strained contact, whose strain energy is the learned potential's, at the chemical potentials given, which are in the middle of any range that is left free, and against the pure element for any added atoms. That with no reservoir has each cell at the potentials that favour it least, of those that the two crystals allow. A relaxation has settled once its forces are under 0.12 eV/Å and the next step promises under 0.03 eV, or once they are under 0.35 eV/Å and two steps have gained under 0.03 eV.", "check_against_measurements": {"summary": "This method failed its comparison with measurements on such contacts. Against published electron barriers of 13 contacts on GaN and AlN, it was 1.16 eV off (root mean square), though studies of n-type and p-type layers differ by more than that among themselves. Within one study, the difference between two contacts was 1.00 eV off, which is worse than the 0.42 eV of predicting none. AlGaN₂, BN, most compounds and interface energies are unchecked. That comparison came before the search was made to favour stoichiometric faces, and a rerun of most of its cases was still worse than predicting none. The calculated gaps of GaN and AlN are 3.15 and 5.61 eV, against a measured 3.43 (Liu et al., MRS Proceedings) and 6.02 (Physical Review B 82, 075208, 2010). So these values are this method's, and aren't known to be a real contact's.", "properties": {}}, "notes": ["on this polar face the barrier is rough, as the potential's slope in the semiconductor's middle is followed in a straight line to the face", "every interface is clean and at 0 K; the search lets the outer 3 to 4 Å of each crystal mix, which for a reactive metal can take up most or all of the contact, as that may be only 11 Å thick", "the search is short and can miss the lowest arrangement, and the barriers have no image lowering or band bending", "the k-mesh is shifted to leave out the zone's centre, so states at a band's very edge aren't sampled; a negative barrier means that the Fermi level lies in the band, and its size is rough", "VASP supplied the band edges' small steps from the k-mesh to the true extrema, and the spin–orbit shift", "in choosing the cells, any more or less N than a stoichiometric face has was priced at whichever end of the semiconductor's range of chemical potentials favours it least", "the search could add or remove outer atoms, so the element that meets the contact needn't be the one that usually ends this face"], "caution": "Some of these results are doubtful; see the notes after them.", "electron_barrier_eV": 1.06, "hole_barrier_eV": 2.1, "hse06_band_gap_eV": 3.15, "interface_energy_J_per_m2": 0.11, "interface_energy_with_no_reservoir_J_per_m2": 1.6, "values_are": "means over the cells", "cells_without_a_result": 0, "barrier_standard_error_eV": 0.27, "barrier_standard_error_is": "from the 0.27 eV by which such a contact's cells usually scatter", "chemical_potentials_against_the_elements_eV": {"Ga": -0.65, "N": -0.65, "Sc": -0.59, "Ru": -1.76, "C": -0.44}, "cells": [{"contact_face": "(001)", "contact_strains_percent": [5.5, -1.9], "area_angstrom2": 61.6, "formula": "C32Ga56N61Ru8Sc31", "electron_barrier_eV": 1.06, "hole_barrier_eV": 2.1, "interface_energy_J_per_m2": 0.11, "rough_electron_barrier_at_the_opposite_face_eV": 0.49, "depth_of_the_deepest_atom_whose_bonding_differs_from_the_bulks_angstrom": 5.5, "k_mesh": [6, 2, 1], "largest_force_eV_per_angstrom": 0.18, "relaxation_settled": true, "thickest_mixed_layer_angstrom": 1.6, "contact_atoms": 71, "contact_atoms_over_3.6_angstrom_from_the_semiconductors": 40, "structure_from_the_learned_potential": {"lattice_angstrom": [[0.0, 5.523, 0.0], [-11.159, -2.761, 0.0], [-0.434, 1.595, 36.767]], "species": ["C", "C", "C", "C", "C", "C", "C", "C", "Sc", "Sc", "Sc", "Sc", "Sc", "N", "N", "N", "N", "N", "N", "N", "Ga", "Ga", "Ga", "Ga", "Sc", "Ga", "Ga", "N", "N", "N", "N", "N", "N", "N", "Ga", "Ga", "Ga", "Ga", "Ga", "Ga", "Ga", "N", "N", "N", "N", "N", "N", "N", "Ga", "Ga", "Ga", "Ga", "Ga", "Ga", "Ga", "N", "N", "N", "N", "N", "N", "N", "Ga", "Ga", "Ga", "Ga", "Ga", "Ga", "Ga", "N", "N", "N", "N", "N", "N", "N", "Ga", "Ga", "Ga", "Ga", "Ga", "Ga", "Ga", "N", "N", "N", "N", "N", "N", "N", "Ga", "Ga", "Ga", "Ga", "Ga", "Ga", "Ga", "N", "N", "N", "N", "N", "N", "N", "Ga", "Ga", "Ga", "Ga", "Ga", "Ga", "Ga", "Ga", "Ga", "Ga", "N", "N", "N", "N", "Ga", "N", "Ga", "N", "N", "Ga", "Ga", "Sc", "Ga", "Sc", "N", "N", "Sc", "N", "N", "N", "Sc", "Sc", "Sc", "Sc", "Sc", "Sc", "C", "C", "C", "C", "C", "C", "C", "C", "Ru", "Ru", "Ru", "Ru", "Sc", "Sc", "Sc", "Sc", "C", "C", "C", "C", "C", "C", "C", "C", "Sc", "Sc", "Sc", "Sc", "Sc", "Sc", "Sc", "Sc", "C", "C", "C", "C", "C", "C", "C", "C", "Ru", "Ru", "Ru", "Ru", "Sc", "Sc", "Sc", "Sc"], "cartesian_positions_angstrom": [[-9.036, -0.205, -13.88], [-2.57, 2.969, -13.815], [-6.131, 1.926, -13.772], [-11.017, 2.292, -13.752], [-3.431, 3.994, -13.713], [-5.408, 0.778, -13.694], [-8.017, -1.081, -13.686], [-0.496, 0.744, -13.639], [-3.117, 0.624, -12.862], [-0.447, 2.993, -12.682], [-5.713, 3.966, -12.685], [-7.656, 0.899, -12.33], [-9.752, -2.084, -12.176], [-8.056, 2.518, -10.934], [-6.364, -0.005, -10.853], [-9.625, -0.15, -10.898], [-4.814, 2.89, -10.825], [-3.152, 0.115, -10.797], [-1.526, 2.796, -10.78], [-11.065, 2.725, -10.638], [-3.187, 1.978, -10.145], [-1.581, 4.649, -10.127], [-6.266, 1.848, -10.106], [-4.693, -0.831, -10.084], [-7.931, -1.084, -10.009], [-9.606, 1.635, -9.995], [-0.068, 1.795, -9.966], [-3.192, 1.883, -8.176], [-6.372, 1.845, -8.166], [-4.776, -0.881, -8.148], [-1.601, 4.619, -8.157], [-9.548, 1.783, -8.086], [-0.002, 1.839, -8.061], [-7.968, -0.948, -7.987], [-3.175, 0.043, -7.493], [-4.772, 2.791, -7.49], [-1.615, 2.791, -7.467], [-0.008, 5.498, -7.459], [-6.359, 0.01, -7.442], [-7.96, 2.717, -7.412], [-9.566, -0.035, -7.379], [-9.572, -0.008, -5.468], [-6.363, 0.008, -5.51], [-7.966, 2.742, -5.492], [-3.184, 0.013, -5.541], [-4.784, 2.771, -5.542], [0.002, -0.007, -5.52], [-1.601, 2.768, -5.524], [-0.015, 1.835, -4.859], [-7.96, -0.924, -4.862], [-9.57, 1.838, -4.848], [-4.769, -0.914, -4.87], [-6.361, 1.843, -4.855], [-1.599, 4.606, -4.867], [-3.191, 1.848, -4.871], [0.0, 1.841, -2.917], [-7.971, -0.92, -2.917], [-9.565, 1.841, -2.917], [-4.783, -0.92, -2.917], [-6.377, 1.841, -2.917], [-1.594, 4.602, -2.917], [-3.188, 1.841, -2.917], [-9.565, 0.0, -2.277], [-6.377, 0.0, -2.277], [-7.971, 2.761, -2.277], [-3.188, 0.0, -2.277], [-4.783, 2.761, -2.277], [0.0, 0.0, -2.277], [-1.594, 2.761, -2.277], [-9.565, 0.0, -0.32], [-6.377, 0.0, -0.32], [-7.971, 2.761, -0.32], [-3.188, 0.0, -0.32], [-4.783, 2.761, -0.32], [0.0, 0.0, -0.32], [-1.594, 2.761, -0.32], [0.0, 1.841, 0.32], [-7.971, -0.92, 0.32], [-9.565, 1.841, 0.32], [-4.783, -0.92, 0.32], [-6.377, 1.841, 0.32], [-1.594, 4.602, 0.32], [-3.188, 1.841, 0.32], [0.0, 1.841, 2.277], [-7.971, -0.92, 2.277], [-9.565, 1.841, 2.277], [-4.783, -0.92, 2.277], [-6.377, 1.841, 2.277], [-1.594, 4.602, 2.277], [-3.188, 1.841, 2.277], [-9.565, 0.0, 2.917], [-6.377, 0.0, 2.917], [-7.971, 2.761, 2.917], [-3.188, 0.0, 2.917], [-4.783, 2.761, 2.917], [0.0, 0.0, 2.917], [-1.594, 2.761, 2.917], [-9.583, -0.055, 4.904], [-6.388, -0.004, 4.948], [-7.959, 2.713, 4.905], [-3.173, 0.041, 4.914], [-4.842, 2.778, 4.838], [0.025, 0.039, 4.834], [-1.597, 2.786, 4.897], [-0.051, 1.836, 5.622], [-8.01, -0.979, 5.534], [-9.598, 1.799, 5.469], [-4.751, -0.909, 5.195], [-6.374, 1.847, 5.605], [-1.544, 4.634, 5.639], [-3.194, 1.922, 5.582], [-8.213, 2.56, 8.165], [-6.236, -0.204, 7.96], [-4.106, 2.39, 7.748], [-6.18, 1.677, 7.612], [-7.895, -1.095, 7.514], [-0.06, 1.644, 7.719], [-9.714, 1.664, 7.391], [-0.416, 5.154, 7.744], [-4.762, -1.288, 8.549], [-9.556, -0.149, 8.262], [-3.084, 1.538, 9.134], [-1.393, 4.323, 9.196], [-1.29, 2.357, 9.098], [-3.179, -0.426, 9.357], [-6.056, 2.853, 9.825], [-8.616, 1.094, 10.276], [-3.18, 1.705, 11.223], [-1.003, 2.183, 11.138], [-3.243, -0.438, 11.332], [-0.838, 4.299, 11.257], [-5.201, 1.953, 11.352], [-9.967, 2.021, 11.372], [-7.002, -1.58, 11.225], [-8.997, -1.696, 11.454], [-6.083, 0.171, 11.689], [-6.214, 2.937, 12.915], [-9.147, 1.104, 13.078], [-0.629, 1.659, 13.082], [-3.364, -0.538, 13.307], [-9.452, -1.235, 13.776], [-2.969, 1.795, 13.882], [-1.046, -0.589, 13.883], [-0.268, 3.804, 13.926], [-5.765, -0.321, 13.879], [-8.567, -2.33, 13.829], [-6.657, 0.786, 13.861], [-3.846, 2.802, 14.083], [-1.841, 0.695, 15.449], [-10.5, -0.169, 15.418], [-4.996, -1.639, 15.42], [-7.484, 2.064, 15.385], [-2.043, 3.392, 15.559], [-10.337, -2.883, 15.464], [-4.796, 1.163, 15.494], [-7.676, -0.736, 15.386], [-1.029, -0.551, 17.023], [-9.452, -1.276, 17.007], [-3.892, 2.839, 17.046], [-6.664, 0.781, 16.98], [-2.971, 1.748, 17.033], [-0.169, 3.834, 17.022], [-5.807, -0.364, 16.989], [-8.533, -2.364, 17.003], [-3.428, -0.463, 17.736], [-0.618, 1.63, 17.801], [-6.228, 2.977, 17.756], [-8.994, 0.929, 17.732], [-0.618, 4.394, 19.25], [-9.005, -1.841, 19.246], [-3.43, 2.303, 19.265], [-6.228, 0.21, 19.216], [-1.065, 2.213, 20.002], [-9.457, 1.488, 19.953], [-3.891, 0.083, 19.968], [-6.637, -1.958, 19.966], [-2.944, -0.986, 19.963], [-0.19, 1.05, 19.998], [-5.77, 2.409, 19.966], [-8.535, 0.363, 19.966], [-1.871, 3.499, 21.617], [-10.522, -2.935, 21.643], [-5.014, 1.114, 21.574], [-7.453, -0.731, 21.616], [-2.087, 0.716, 21.493], [-10.326, -0.181, 21.434], [-4.768, -1.594, 21.476], [-7.643, 2.01, 21.407]]}, "structure_relaxed_in_r2scan": {"lattice_angstrom": [[0.0, 5.523, 0.0], [-11.159, -2.761, 0.0], [-0.335, 1.557, 36.756]], "species": ["C", "C", "C", "C", "C", "C", "C", "C", "Sc", "Sc", "Sc", "Sc", "Sc", "N", "N", "N", "N", "N", "N", "N", "Ga", "Ga", "Ga", "Ga", "Sc", "Ga", "Ga", "N", "N", "N", "N", "N", "N", "N", "Ga", "Ga", "Ga", "Ga", "Ga", "Ga", "Ga", "N", "N", "N", "N", "N", "N", "N", "Ga", "Ga", "Ga", "Ga", "Ga", "Ga", "Ga", "N", "N", "N", "N", "N", "N", "N", "Ga", "Ga", "Ga", "Ga", "Ga", "Ga", "Ga", "N", "N", "N", "N", "N", "N", "N", "Ga", "Ga", "Ga", "Ga", "Ga", "Ga", "Ga", "N", "N", "N", "N", "N", "N", "N", "Ga", "Ga", "Ga", "Ga", "Ga", "Ga", "Ga", "N", "N", "N", "N", "N", "N", "N", "Ga", "Ga", "Ga", "Ga", "Ga", "Ga", "Ga", "Ga", "Ga", "Ga", "N", "N", "N", "N", "Ga", "N", "Ga", "N", "N", "Ga", "Ga", "Sc", "Ga", "Sc", "N", "N", "Sc", "N", "N", "N", "Sc", "Sc", "Sc", "Sc", "Sc", "Sc", "C", "C", "C", "C", "C", "C", "C", "C", "Ru", "Ru", "Ru", "Ru", "Sc", "Sc", "Sc", "Sc", "C", "C", "C", "C", "C", "C", "C", "C", "Sc", "Sc", "Sc", "Sc", "Sc", "Sc", "Sc", "Sc", "C", "C", "C", "C", "C", "C", "C", "C", "Ru", "Ru", "Ru", "Ru", "Sc", "Sc", "Sc", "Sc"], "cartesian_positions_angstrom": [[-9.096, -0.138, -13.797], [-2.664, 3.004, -13.85], [-6.212, 1.928, -13.731], [-11.018, 2.328, -13.744], [-3.476, 4.051, -13.721], [-5.431, 0.784, -13.727], [-8.076, -1.078, -13.658], [-0.551, 0.77, -13.658], [-3.206, 0.673, -12.848], [-0.329, 3.036, -12.706], [-5.837, 3.944, -12.703], [-7.693, 0.872, -12.325], [-9.746, -2.109, -12.237], [-8.055, 2.513, -10.894], [-6.366, -0.021, -10.82], [-9.645, -0.122, -10.864], [-4.821, 2.877, -10.8], [-3.159, 0.113, -10.779], [-1.534, 2.791, -10.808], [-11.068, 2.728, -10.626], [-3.187, 1.976, -10.148], [-1.583, 4.643, -10.158], [-6.285, 1.83, -10.11], [-4.709, -0.843, -10.091], [-7.96, -1.086, -10.026], [-9.612, 1.652, -9.986], [-0.072, 1.796, -9.994], [-3.19, 1.88, -8.161], [-6.374, 1.841, -8.143], [-4.776, -0.887, -8.13], [-1.602, 4.614, -8.153], [-9.552, 1.791, -8.057], [-0.006, 1.84, -8.061], [-7.974, -0.946, -7.981], [-3.175, 0.036, -7.505], [-4.775, 2.786, -7.498], [-1.612, 2.789, -7.477], [-0.013, 5.502, -7.473], [-6.363, 0.006, -7.45], [-7.961, 2.721, -7.416], [-9.573, -0.034, -7.389], [-9.573, -0.009, -5.462], [-6.366, 0.006, -5.502], [-7.967, 2.742, -5.483], [-3.184, 0.013, -5.536], [-4.784, 2.77, -5.534], [-0.001, -0.006, -5.517], [-1.6, 2.768, -5.52], [-0.016, 1.834, -4.865], [-7.963, -0.925, -4.866], [-9.573, 1.837, -4.855], [-4.77, -0.915, -4.876], [-6.363, 1.841, -4.861], [-1.599, 4.606, -4.873], [-3.192, 1.847, -4.877], [0.0, 1.841, -2.917], [-7.971, -0.92, -2.917], [-9.565, 1.841, -2.917], [-4.783, -0.92, -2.917], [-6.377, 1.841, -2.917], [-1.594, 4.602, -2.917], [-3.188, 1.841, -2.917], [-9.565, 0.0, -2.277], [-6.377, 0.0, -2.277], [-7.971, 2.761, -2.277], [-3.188, 0.0, -2.277], [-4.783, 2.761, -2.277], [0.0, 0.0, -2.277], [-1.594, 2.761, -2.277], [-9.565, 0.0, -0.32], [-6.377, 0.0, -0.32], [-7.971, 2.761, -0.32], [-3.188, 0.0, -0.32], [-4.783, 2.761, -0.32], [0.0, 0.0, -0.32], [-1.594, 2.761, -0.32], [0.0, 1.841, 0.32], [-7.971, -0.92, 0.32], [-9.565, 1.841, 0.32], [-4.783, -0.92, 0.32], [-6.377, 1.841, 0.32], [-1.594, 4.602, 0.32], [-3.188, 1.841, 0.32], [0.0, 1.841, 2.277], [-7.971, -0.92, 2.277], [-9.565, 1.841, 2.277], [-4.783, -0.92, 2.277], [-6.377, 1.841, 2.277], [-1.594, 4.602, 2.277], [-3.188, 1.841, 2.277], [-9.565, 0.0, 2.917], [-6.377, 0.0, 2.917], [-7.971, 2.761, 2.917], [-3.188, 0.0, 2.917], [-4.783, 2.761, 2.917], [0.0, 0.0, 2.917], [-1.594, 2.761, 2.917], [-9.581, -0.05, 4.886], [-6.388, -0.004, 4.918], [-7.956, 2.712, 4.89], [-3.173, 0.05, 4.896], [-4.837, 2.779, 4.824], [0.035, 0.045, 4.814], [-1.586, 2.792, 4.881], [-0.048, 1.834, 5.634], [-8.009, -0.979, 5.53], [-9.602, 1.802, 5.478], [-4.746, -0.908, 5.23], [-6.368, 1.842, 5.601], [-1.54, 4.642, 5.65], [-3.178, 1.928, 5.584], [-8.226, 2.592, 8.179], [-6.229, -0.213, 7.939], [-4.117, 2.378, 7.737], [-6.132, 1.665, 7.587], [-7.894, -1.086, 7.486], [-0.041, 1.653, 7.702], [-9.708, 1.668, 7.394], [-0.411, 5.164, 7.758], [-4.748, -1.293, 8.492], [-9.543, -0.137, 8.278], [-3.076, 1.546, 9.112], [-1.372, 4.338, 9.218], [-1.28, 2.382, 9.086], [-3.165, -0.428, 9.33], [-6.031, 2.834, 9.814], [-8.533, 1.097, 10.267], [-3.153, 1.705, 11.181], [-0.987, 2.177, 11.134], [-3.318, -0.426, 11.309], [-0.802, 4.322, 11.291], [-5.151, 2.005, 11.382], [-9.936, 2.03, 11.319], [-6.968, -1.561, 11.18], [-8.97, -1.691, 11.352], [-5.976, 0.159, 11.667], [-6.277, 2.916, 12.884], [-9.134, 1.106, 13.01], [-0.538, 1.692, 13.06], [-3.308, -0.518, 13.288], [-9.392, -1.224, 13.751], [-2.946, 1.775, 13.909], [-1.014, -0.558, 13.844], [-0.188, 3.838, 13.868], [-5.75, -0.341, 13.874], [-8.541, -2.332, 13.77], [-6.632, 0.759, 13.846], [-3.767, 2.797, 14.145], [-1.798, 0.702, 15.461], [-10.296, -0.037, 15.416], [-4.906, -1.636, 15.357], [-7.629, 1.928, 15.377], [-1.931, 3.44, 15.533], [-10.341, -2.81, 15.43], [-4.769, 1.146, 15.482], [-7.601, -0.814, 15.384], [-0.999, -0.518, 17.038], [-9.388, -1.259, 17.008], [-3.841, 2.844, 17.011], [-6.64, 0.744, 16.965], [-2.909, 1.754, 17.015], [-0.109, 3.88, 17.032], [-5.751, -0.396, 16.967], [-8.524, -2.382, 16.999], [-3.374, -0.462, 17.737], [-0.558, 1.683, 17.804], [-6.192, 2.936, 17.723], [-8.954, 0.939, 17.749], [-0.583, 4.44, 19.259], [-8.951, -1.828, 19.242], [-3.383, 2.304, 19.234], [-6.183, 0.172, 19.189], [-1.039, 2.244, 20.017], [-9.383, 1.508, 19.962], [-3.836, 0.086, 19.954], [-6.624, -2.014, 19.946], [-2.924, -1.014, 19.974], [-0.117, 1.11, 20.003], [-5.734, 2.381, 19.939], [-8.509, 0.359, 19.961], [-1.923, 3.435, 21.662], [-10.314, -2.818, 21.616], [-4.892, 1.167, 21.522], [-7.557, -0.844, 21.591], [-1.995, 0.689, 21.515], [-10.307, -0.077, 21.464], [-4.792, -1.578, 21.478], [-7.556, 1.928, 21.453]]}}], "notes_on_the_results": {"notes": ["in cell 1 one or more of the contact's atoms have at least four N neighbours, as in their nitride, which the mixed layer's thickness can miss; the barrier is that of this reacted interface", "in cell 1 the two interfaces together hold much more N than the semiconductor's formula gives, as the search could add and remove atoms; a real contact with less N to draw on could have another barrier", "in its cell the two crystals have mixed, so the interface isn't abrupt: the barrier there is that of the mixed layer found, and not of the contact's own crystal and face, and the interface energy includes the heat of that reaction, as far as this thin cell and short search let it go", "the search could add or remove atoms at the chemical potentials given, as if from a reservoir, and the interface energy includes what that gained; had the two crystals been their only source, with pure elements left over, the same cells would give 1.60 J/m², or less if those elements reacted in turn"]}, "run_times": ["structure search with the learned potential PET-MAD (188 atoms): 1,251 s on 16 vCPUs (AMD EPYC).", "r²SCAN relaxation in our DFT code (188 atoms): 962 s on 16 vCPUs (AMD EPYC).", "r²SCAN single point in our DFT code (188 atoms): 1,477 s on 16 vCPUs (Intel Xeon)."]}